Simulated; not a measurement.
{"formula": "Ge3(PO4)F3", "space_group": "P1", "property": "dielectric response", "method": {"name": "r²SCAN perturbation theory, at 0 K", "program": "dft", "known_error": "In our tests against measurements, in r²SCAN, electronic permittivities of main-group and closed-shell compounds were typically 4% too high (65 crystals), and static ones under 20 were 4% off (85, mostly measured at room temperature)."}, "notes": ["The indices and the reflectance, at normal incidence, hold well below the gap and above the vibrations, and the polarisability is by Clausius and Mossotti's relation. A single permittivity is a mean over directions, and the single index and the reflectance follow from the mean electronic permittivity. The principal indices are listed lowest first, and the birefringence is their spread.", "Tensors have x along a and y in the plane of a and b, and a Born tensor is that of the atom at its site's listed position, with a row for each direction of the field. An element's sites are numbered in the structure's order.", "The listed frequencies are harmonic, at Γ and transverse, with each degenerate set given once. Stability away from Γ wasn't calculated.", "The static permittivity is for a cell that keeps its shape, so it leaves out any part from a piezoelectric strain.", "The remaining notes are on the crystal's structure and ground state.", "The gap in r²SCAN is typically 20 to 30% too narrow, by our tests."], "structure": {"cell": {"a": 4.625, "b": 6.728, "c": 6.973, "alpha": 113.21, "beta": 104.53, "gamma": 102.87}, "sites": [["Ge", "1a", 0, 0, 0], ["Ge", "1a", 0.0281, 0.4015, 0.6592], ["Ge", "1a", 0.7539, 0.6857, 0.3051], ["P", "1a", 0.4536, -0.0039, 0.6116], ["O", "1a", 0.0987, 0.9638, 0.5747], ["O", "1a", 0.4508, 0.788, 0.4095], ["O", "1a", 0.6089, 0.9953, 0.8337], ["O", "1a", 0.6142, 0.2257, 0.62], ["F", "1a", 0.2047, 0.4433, 0.9397], ["F", "1a", 0.76, 0.8808, 0.1537], ["F", "1a", 0.8916, 0.6817, 0.7885]], "relaxed_in": "r²SCAN", "starting_structure": "a calculated one from the Alexandria database"}, "values": {"static_permittivity": 8.71, "electronic_permittivity": 2.92, "ionic_permittivity": 5.79, "refractive_index": 1.71, "principal_refractive_indices": [1.687, 1.706, 1.731], "birefringence": 0.044, "reflectance_below_the_gap": 0.068, "electronic_polarisability_Å3_per_formula_unit": 16.8, "static_permittivity_tensor": [[7.07, -0.76, -0.28], [-0.76, 9.55, -0.41], [-0.28, -0.41, 9.5]], "electronic_permittivity_tensor": [[2.92, -0.02, 0.05], [-0.02, 2.94, -0.05], [0.05, -0.05, 2.89]], "born_charges_e": [{"site": "Ge1", "mean": 2.59, "tensor": [[2.45, -0.05, -0.1], [0.02, 2.69, -0.21], [0.06, -0.38, 2.65]]}, {"site": "Ge2", "mean": 2.48, "tensor": [[2.53, -0.15, 0.03], [0.15, 2.71, 0.15], [-0.16, 0.17, 2.21]]}, {"site": "Ge3", "mean": 2.67, "tensor": [[2.93, 0.23, 0.29], [-0.11, 2.23, 0.22], [0.08, 0.03, 2.83]]}, {"site": "P", "mean": 3.94, "tensor": [[4.1, -0.1, 0.02], [0.17, 3.97, -0.54], [0.45, 0.04, 3.74]]}, {"site": "O1", "mean": -2.12, "tensor": [[-2.88, -0.35, -0.69], [-0.21, -1.54, -0.33], [-0.63, -0.63, -1.93]]}, {"site": "O2", "mean": -1.83, "tensor": [[-2.66, 0.64, 0.96], [0.32, -1.1, -0.34], [0.84, -0.58, -1.74]]}, {"site": "O3", "mean": -1.86, "tensor": [[-1.91, 0.39, -0.91], [0.64, -1.4, 1.07], [-1.0, 0.69, -2.28]]}, {"site": "O4", "mean": -1.84, "tensor": [[-2.0, -0.9, -0.04], [-1.15, -2.64, -0.01], [-0.35, -0.35, -0.88]]}, {"site": "F1", "mean": -1.19, "tensor": [[-0.71, 0.12, -0.6], [-0.07, -0.83, 0.35], [-0.28, 0.42, -2.03]]}, {"site": "F2", "mean": -1.42, "tensor": [[-0.87, -0.65, 0.32], [-0.57, -2.11, 0.77], [0.56, 1.49, -1.29]]}, {"site": "F3", "mean": -1.41, "tensor": [[-0.98, 0.82, 0.71], [0.8, -1.97, -1.13], [0.44, -0.89, -1.28]]}], "infrared_active_frequencies_cm-1": [56, 62, 70, 80, 101, 109, 141, 146, 149, 183, 209, 225, 239, 256, 278, 290, 309, 339, 378, 397, 420, 433, 548, 557, 590, 614, 969, 1001, 1040, 1061], "permittivity_that_each_adds": [0.45, 0.41, 0.36, 0.14, 0.29, 0.23, 0.22, 0.2, 0.22, 0.23, 0.42, 0.14, 0.07, 0.12, 0.33, 0.03, 0.5, 0.55, 0.06, 0.09, 0.01, 0.21, 0.05, 0.08, 0.01, 0.02, 0.08, 0.07, 0.1, 0.1], "other_optical_frequencies_cm-1": [], "highest_polar_longitudinal_frequency_cm-1": 1119}, "ground_state": {"method": "r²SCAN", "program": "dft", "energy_above_hull_meV_per_atom": 16, "magnetic_order": "none"}, "notes_on_the_results": {"notes": ["Of the 5.79 that the ions add to the mean permittivity, 0.55 comes from the vibration at 339 cm⁻¹ (kinetic energy 41% O, 36% Ge, 13% P and 11% F) and 0.50 from that at 309 cm⁻¹ (65% F, 18% Ge and 16% O). The lowest vibration that adds 0.1 or more is at 56 cm⁻¹ (34% O, 33% Ge and 29% F), and adds 0.45. The polar vibrations' mean frequency, weighted by what each adds and taken over inverse squares, is 112 cm⁻¹.", "The lowest optical vibration's kinetic energy is 34% O, 33% Ge and 29% F, and the highest one's 61% O and 39% P."]}, "run_times": {"this_property": ["r²SCAN DFPT Γ-point phonons, permittivity and Born charges with their ground state (11 atoms, 60 k-points, further k-points of its own for the field's response): 37 s on 16 vCPUs (AMD EPYC)."]}}